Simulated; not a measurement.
{"step": "In–H + H in a bond of the channel → bare In + H₂, in a cell of charge +1", "site": "a dangling bond on In, backed by two As and one O", "place": "0.3 Å into the InAs from interface 1, the upper cation-terminated (001) face of InAs under HfO₂", "stack": "HfO₂ on In-terminated InAs(001)", "series": ["H that takes the H off one passivated site (at H100, a dangling bond on In, backed by two As and one O) in a stack of HfO₂ on In-terminated InAs(001), by that H"], "model": "The clean cell has 227 atoms and is 12.2 × 12.2 Å in the plane. It repeats 16 Å of InAs and 12 Å of amorphous HfO₂, with no vacuum. The cell is a periodic stack of 16 Å of InAs(001), at its own r²SCAN lattice in the plane, and 12 Å of amorphous HfO₂, of about 9.9 g/cm³. The channel's two faces have 35 In–O and 2 In–H bonds. The film has just enough oxygen to close every shell. The learned potentials NEP89 and PET-MAD melted the film and cooled it over about 160 ps, with restraints that kept the faces' chosen bonds, the layers and a small dipole, and kept it from crystallising. It was chosen from several such quenches for a clean gap and a weak field in the channel, in r²SCAN. r²SCAN made and undid 24 defects in it, to let it settle, and relaxed its atoms and its period. A real interface has many local structures, and this is only one model.", "method": "Plane-wave PAW DFT in our DFT code, with waves that fade out about a cutoff of 510 eV and end at 561, the one k-point (¼, ¼, ¼) and 0.01 eV of Gaussian smearing. A model of springs sketched routes for this step, with its possible partners and the sides from which they meet. PET-MAD and another learned potential followed those, and proposed 2 routes. The meta-GGA r²SCAN took a single point at each one's top, and relaxed the ends of each, with all atoms free in a fixed lattice. It ran a climbing-image nudged elastic band of five inner images on 1 of them. The screened hybrid HSE06 then relaxed that route's ends and band again. The values in the double range-separated hybrid HISS are single points on HSE06's structures. A charge's periodic images are removed by this study's own solution of Komsa and Pasquarello's model for layered dielectrics. A band edge is the bulk's in the same functional, lined up by the potential in its layer. Every functional's start, top and end were solved with a search for lower electronic states. This is one step at one site of one model, and another mechanism can be lower. The energies have no vibrations, tunnelling or temperature.", "known_errors": "Against 10 measured activation energies of H₂'s reaction with dangling bonds and of the H's loss, with zero-point terms, HSE06 was 0.35 eV off on average (16% of their size). That missed our marks, but beat predicting no change between like cases. The others' mean misses were: HISS 0.36 eV (17%), r²SCAN 0.39 eV (18%). At the Si and Ge of a channel, its barriers counted from H₂ in the gas were on average 0.33 eV too low (21%), and its energies to free an H atom 0.48 eV too high (18%). Some of the measured barriers count from H₂ dissolved in the oxide, which could move that first error by 0.1 eV (6%) either way. Those are all in Si, SiGe, SiC or SiO₂, and no other material's, passivant's or step's energy was checked. In 162 cases drawn at random, a wider search from another seed found a top over 0.1 eV lower in r²SCAN for 11, by up to 1.05 eV (65% of its barrier). In 124 cases, VASP's r²SCAN barrier on the same structures differed by 0.01 eV on average (0.9%). A site alone was relaxed once from the clean stack's structure, with no search for lower forms. ", "notes": ["In HSE06 and r²SCAN H229 starts on As79 alone, and not midway in a bond.", "The two paths differ in whether In1–O193 changes, so some of the functionals' spread may come from that."], "conventions": "The reaction energy is the end's less the start's. Each is this route's own local minimum, with the reactants or the products side by side, and their lowest form can lie well under it. Atoms keep their numbers in the clean stack, but for added ones and the site's own H, which follow those, and z runs across the layers. Each near atom is given in one periodic image, so a bond may cross the cell's edge. An IAO charge is an atom's charge in our DFT code's intrinsic atomic orbitals. This thin cell's gap is wider than the bulk's, so it can hold a carrier on atoms that it would leave in a thick layer.", "bonds_in_HSE06": {"broken": ["In1–O193", "As79–H229", "In88–H228"], "formed": ["As79–In88", "H228–H229"]}, "barrier_eV": {"HSE06": 0.79, "HISS": 0.93, "r²SCAN": 0.74}, "reverse_barrier_eV": {"HSE06": 0.91, "HISS": 0.91, "r²SCAN": 0.92}, "reaction_energy_eV": {"HSE06": -0.11, "HISS": 0.02, "r²SCAN": -0.18}, "eV over the neutral dangling bond alone, H₂ in the gas and a hole at the valence edge of InAs": {"start": {"HSE06": -0.73, "HISS": -1.1, "r²SCAN": -0.44}, "top": {"HSE06": 0.07, "HISS": -0.17, "r²SCAN": 0.3}, "end": {"HSE06": -0.84, "HISS": -1.08, "r²SCAN": -0.62}}, "agreement_of_the_functionals": {"spread_of_the_barrier": "0.19 eV, or 24% of HSE06's barrier", "all_give_the_reaction_energy_one_sign": false}, "paths": {"HSE06": {"distance_along_it_angstrom": [0.0, 1.46, 2.84, 4.5, 5.48, 6.1, 7.17], "uncorrected_energy_eV": [0.0, 0.8, 0.19, -0.09, 0.01, -0.09, -0.12], "lengths_angstrom": {"In1–O193": [2.39, 2.41, 2.45, 2.55, 2.54, 2.73, 2.83], "As79–In88": [3.96, 3.58, 2.92, 2.78, 2.78, 2.77, 2.77], "As79–H229": [1.5, 1.96, 2.6, 2.9, 3.2, 3.52, 2.99], "In85–H229": [3.33, 3.31, 3.52, 4.04, 4.71, 4.95, 4.34], "In88–H228": [1.71, 1.94, 2.44, 2.74, 2.95, 2.87, 2.79], "H228–H229": [2.2, 0.9, 0.76, 0.76, 0.75, 0.75, 0.76]}}, "r²SCAN": {"distance_along_it_angstrom": [0.0, 0.77, 1.67, 2.7, 3.44, 4.46, 5.35], "uncorrected_energy_eV": [0.0, 0.14, 0.75, 0.27, 0.03, -0.13, -0.18], "lengths_angstrom": {"As79–In88": [3.92, 3.78, 3.54, 3.05, 2.83, 2.78, 2.77], "As79–H229": [1.5, 1.51, 1.96, 2.48, 2.71, 2.86, 3.01], "In85–H229": [3.36, 3.13, 3.27, 3.44, 3.58, 3.83, 4.3], "In88–H228": [1.71, 1.72, 1.94, 2.35, 2.54, 2.7, 2.79], "H228–H229": [2.28, 1.79, 0.9, 0.77, 0.76, 0.75, 0.76]}}}, "hydrogen's_vibrations_in_r²SCAN": {"moving_atoms_with_all_others_held": ["H228", "H229"], "harmonic_modes_per_cm": {"start": [426, 446, 465, 546, 1789, 2220], "top": ["471i", 271, 921, 928, 1232, 2069], "end": [171, 322, 442, 531, 715, 4130]}, "zero_point_energy_to_add_eV": {"barrier": {"H": -0.029, "D": -0.021}, "reverse_barrier": {"H": -0.055, "D": -0.039}, "reaction_energy": {"H": 0.026, "D": 0.018}}}, "rates": {"about": "Estimates as (kT/h) exp(−barrier/kT), with any zero-point term above, and with no entropy or tunnelling. They are for atoms that already lie as at that end, so the supply of a reactant isn't in them. A barrier under 0.15 eV has none, nor has a path with no top between its ends, or an end that is held or that lies over a dip. The isotope ratio is from the harmonic partition functions of the modes above. An error of 0.1 eV is a factor of 18 at 125 °C, and of 6 at 400 °C.", "forward at 125 °C": {"log10_per_second": {"HSE06": 3.3, "HISS": 1.5, "r²SCAN": 3.9}, "spread_in_decades": 2.4, "rate_over_that_with_D_for_every_moving_H": 1.6}, "forward at 400 °C": {"log10_per_second": {"HSE06": 7.4, "HISS": 6.4, "r²SCAN": 7.8}, "spread_in_decades": 1.4, "rate_over_that_with_D_for_every_moving_H": 1.5}, "reverse at 125 °C": {"log10_per_second": {"HSE06": 2.1, "HISS": 2.1, "r²SCAN": 2.0}, "spread_in_decades": 0.1, "rate_over_that_with_D_for_every_moving_H": 2.6}, "reverse at 400 °C": {"log10_per_second": {"HSE06": 6.7, "HISS": 6.7, "r²SCAN": 6.7}, "spread_in_decades": 0.0, "rate_over_that_with_D_for_every_moving_H": 2.2}}, "electrons_in_HSE06": {"gap of InAs, eV": 0.25, "start": {"iao_charges": {"H228": -0.16, "H229": -0.01, "In88": 0.71, "As79": -0.12, "In85": 0.76}}, "top": {"iao_charges": {"H228": -0.07, "H229": 0.09, "In88": 0.85, "As79": -0.38, "In85": 0.72}}, "end": {"iao_charges": {"H228": 0.05, "H229": -0.01, "In88": 0.76, "As79": -0.29, "In85": 0.73}}}, "ends_in_HSE06": {"start": [{"atom": "H228", "bonds_angstrom": {"In88": 1.711}}, {"atom": "H229", "bonds_angstrom": {"As79": 1.499}}, {"atom": "In88", "bonds_angstrom": {"H228": 1.711, "O95": 2.14, "O91": 2.187, "As80": 2.58}, "bond_angles_degrees": [82.4, 98.0, 102.8, 111.8, 113.9, 134.8]}, {"atom": "As79", "bonds_angstrom": {"H229": 1.499, "In70": 2.605, "In85": 2.616, "In71": 2.636}, "bond_angles_degrees": [101.9, 104.2, 104.7, 107.3, 117.4, 119.1]}, {"atom": "In85", "bonds_angstrom": {"O97": 2.057, "O92": 2.124, "As74": 2.559, "As79": 2.616}, "bond_angles_degrees": [94.0, 101.3, 104.6, 111.2, 120.2, 126.9]}], "end": [{"atom": "H228", "bonds_angstrom": {"H229": 0.759}}, {"atom": "H229", "bonds_angstrom": {"H228": 0.759}}, {"atom": "In88", "bonds_angstrom": {"O91": 2.104, "O95": 2.246, "As80": 2.586, "As79": 2.77}, "bond_angles_degrees": [81.2, 92.9, 104.5, 107.6, 112.8, 153.9]}, {"atom": "As79", "bonds_angstrom": {"In85": 2.631, "In70": 2.643, "In71": 2.717, "In88": 2.77}, "bond_angles_degrees": [96.1, 103.3, 104.4, 106.8, 119.2, 124.6]}, {"atom": "In85", "bonds_angstrom": {"O97": 2.065, "O92": 2.129, "As74": 2.583, "As79": 2.631}, "bond_angles_degrees": [91.8, 95.6, 112.4, 118.5, 119.9, 120.4]}]}, "near_atoms_in_HSE06_angstrom": {"start": {"H229": [0.11, 0.32, -1.12], "H228": [0.11, -0.34, 0.98], "As79": [-0.74, 1.16, -2.02], "In88": [1.67, -0.79, 0.43], "O97": [-2.89, 0.93, 0.66], "O91": [3.13, 0.84, 0.5], "In85": [-2.23, 2.57, -0.4], "O198": [-0.47, 1.51, 2.97], "Hf130": [-2.32, 0.48, 2.61], "O122": [-1.05, -0.99, 3.36], "In71": [-2.29, -0.65, -3.15], "O182": [2.1, 0.98, 3.04], "O95": [2.88, -1.55, 2.03], "O136": [0.46, -3.3, 2.07], "As80": [2.58, -2.29, -1.46], "In70": [0.98, 2.45, -3.5], "Hf215": [0.63, 0.08, 4.18], "O92": [-1.35, 4.02, 0.88], "As76": [-3.78, -1.98, -1.4], "In87": [-2.45, -3.82, -0.09], "Hf154": [4.02, 0.29, 2.23], "Hf117": [-0.92, -3.07, 3.41], "O99": [-2.37, -3.57, 2.06], "O143": [-3.09, 2.4, 2.93], "Hf163": [2.23, -3.23, 2.99], "In86": [0.5, 5.04, -0.06], "Hf170": [-2.16, 4.15, 2.74], "As74": [-3.64, 4.05, -1.95], "O199": [-5.3, 4.07, 1.04], "O193": [2.01, -5.55, 11.4], "In1": [3.47, 5.56, 12.93]}, "top, those over 0.1 Å from the start": {"H229": [0.0, 0.0, 0.0], "H228": [0.19, -0.42, 0.77], "As79": [-0.47, 0.91, -1.67], "In88": [2.0, -0.86, 0.23], "In85": [-2.12, 2.49, -0.48], "In71": [-2.17, -0.54, -3.03], "As80": [2.68, -2.42, -1.63], "In70": [0.88, 2.33, -3.36]}, "end, those over 0.1 Å from the start": {"H229": [-0.77, -1.67, 0.12], "H228": [-0.43, -2.15, 0.6], "As79": [-0.23, 0.82, -1.44], "In88": [1.74, -0.5, -0.01], "O91": [3.14, 0.99, 0.45], "In85": [-2.0, 2.45, -0.39], "O122": [-1.07, -0.96, 3.25], "In71": [-2.01, -0.63, -2.9], "O95": [2.61, -1.41, 1.85], "O136": [0.35, -3.35, 2.08], "As80": [2.7, -2.35, -1.54], "In70": [1.0, 2.28, -3.27], "Hf154": [3.92, 0.34, 2.2], "Hf163": [2.16, -3.13, 2.88], "As74": [-3.47, 3.95, -1.9], "O193": [1.89, -5.48, 11.34], "In1": [3.72, 5.47, 13.08]}}, "run_times": ["r²SCAN relaxation in our DFT code (227 atoms): 196 s on 16 vCPUs (AMD EPYC).", "r²SCAN single point with a search for lower states in our DFT code, 2 runs (226 to 227 atoms): 218 to 255 s each on 32 vCPUs (AMD EPYC).", "sketches of the reaction's routes from a model of springs: 5 s on 2 vCPUs (AMD EPYC).", "searches for saddles and their ends with a learned potential, and not DFT (228 atoms): 53 s on one shared H100.", "r²SCAN single point in our DFT code, 2 runs (228 atoms): 79 to 111 s each on 16 vCPUs (AMD EPYC 9R45, Intel Xeon).", "r²SCAN relaxation of a reaction's end in our DFT code, 4 runs (228 atoms): 278 to 540 s each on 16 vCPUs (AMD EPYC, AMD EPYC 9755, Intel Xeon, Intel Xeon 6975P-C).", "search of the reaction's routes with the learned potential PET-MAD (228 atoms): 424 s on 16 vCPUs (AMD EPYC).", "r²SCAN elastic band in our DFT code (228 atoms): 2,900 s on 32 vCPUs (Intel Xeon).", "r²SCAN single point with a search for lower states in our DFT code, 3 runs (228 atoms): 21 to 25 s each on one H100.", "r²SCAN relaxation of a reaction's end in our DFT code (226 atoms): 188 s on 32 vCPUs (AMD EPYC).", "HSE06 relaxation in our DFT code (227 atoms): 31 s on one H200.", "HSE06 single point with a search for lower states in our DFT code, 2 runs (226 to 227 atoms): 84 to 90 s each on one H200.", "HSE06 relaxation of a reaction's end in our DFT code, 2 runs (228 atoms): 24 to 40 s each on one H100.", "HSE06 elastic band in our DFT code (228 atoms): 222 s on one H100.", "HSE06 single point with a search for lower states in our DFT code, 3 runs (228 atoms): 87 to 92 s each on one H100.", "HSE06 relaxation of a reaction's end in our DFT code (226 atoms): 36 s on one H200.", "HISS single point with a search for lower states in our DFT code, 3 runs (228 atoms): 106 to 136 s each on one H100.", "HISS single point with a search for lower states in our DFT code, 2 runs (226 to 227 atoms): 110 to 124 s each on one H200.", "r²SCAN displacements of hydrogen in our DFT code, 3 runs (228 atoms): 988 to 3,104 s each on 16 vCPUs (Intel Xeon)."]}